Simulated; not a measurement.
{"formula": "Y2CuAuO4", "space_group": "P-6m2", "property": "large polarons", "method": {"name": "r²SCAN, by Fröhlich's model and Feynman's solution of it, from the band masses, the Born charges and the vibrations at Γ", "program": "dft", "known_error": "In our tests on six simple semiconductors and halides, the electrons' coupling lay within 20% of the value that follows from measurements in five (listed by Devreese, arXiv:cond-mat/0004497) and was half of it in CuCl (whose measured phonon we took from memory), and holes, edges of d or f bands and compounds of Pb, Bi or Po weren't tested."}, "notes": ["Spin–orbit coupling is left out. Where an edge is made of the levels of Au, other than s levels, it can change that carrier's mass severalfold, and the other values change with the mass.", "Masses are in electron masses, at the polar phonons' energy from each band edge, and α is the Fröhlich coupling. The model leaves out short-range forces, which can trap a carrier whatever its α.", "The remaining notes are on the crystal's structure and ground state.", "r²SCAN binds monovalent Cu in oxides too weakly against divalent Cu and the metal, by about 0.1 eV for each Cu atom in our test against measurement. So it makes Cu₂O unstable against CuO and Cu, though the real one is stable.", "r²SCAN puts Cu's and Ag's filled d levels too high, so such a compound's gap is typically 0.8 to 1.5 eV too narrow, and can close."], "values": {"electron_frohlich_coupling": 1.44, "electron_polaron_binding_meV": 77, "electron_polaron_mass_m_e": 0.8, "hole_frohlich_coupling": 3.89, "hole_polaron_binding_meV": 220, "hole_polaron_mass_m_e": null, "mean_longitudinal_polar_phonon_meV": 52}, "structure": {"cell": {"a": 3.545, "c": 11.691}, "sites": [["Y", "2g", 0, 0, 0.2421], ["Cu", "1c", "1/3", "2/3", 0], ["Au", "1f", "2/3", "1/3", 0.5], ["O", "2h", "1/3", "2/3", 0.1546], ["O", "2i", "2/3", "1/3", 0.3272]], "relaxed_in": "r²SCAN", "starting_structure": "a calculated one from the Open Quantum Materials Database"}, "ground_state": {"method": "r²SCAN", "program": "dft", "energy_above_hull_meV_per_atom": 95, "magnetic_order": "none"}, "notes_on_the_results": {"notes": ["ε∞ is 4.89 and ε₀ is 10.7, and 1/ε∞ − 1/ε₀, as a mean over directions, is 0.111. The longitudinal polar modes that screen most lie between 30 and 82 meV.", "Electrons, at M: the conductivity mass is 0.59, and α uses ⟨√m⟩² = 0.62. Summed over the polar modes, α is 1.44, and with a mean phonon of 53 meV the length √(ħ/2mω) is 10.8 Å. The polaron is bound by 77.4 meV, and its mass is 0.80. With the band's anisotropy, the coupling adds to the polaron's mass, to first order, as α = 1.60 would in a round band. By direction and band, the masses run from about 0.33 to 1.0 or more, so one mass stands for them only roughly.", "Holes, at H: the conductivity mass is 3.8, and α uses ⟨√m⟩² = 4.6. Summed over the polar modes, α is 3.89, and with a mean phonon of 53 meV the length √(ħ/2mω) is 4.0 Å. The polaron is bound by 220 meV, and its mass is 12. With the band's anisotropy, the coupling adds to the polaron's mass, to first order, as α = 4.77 would in a round band. By direction and band, the masses run from about 2.8 to 27 or more, so one mass stands for them only roughly. So heavy a carrier, with so short a length, may really be a small polaron, which this model doesn't describe. The band is no ellipsoid, and by a rough estimate its warping could change the polaron's mass by over a fifth. So the polaron's mass counts as no value.", "Each band within 0.12 eV of an edge is calculated out to 0.4 Å⁻¹ from it, and interpolated smoothly between the calculated directions. The conductivity mass is from the carriers' mean squared speed in those bands, by Boltzmann's weights. Their kT is set to two fifths of the phonons' energy, so that a parabolic band's current would be carried at that energy.", "For the coupling and the range of masses, a band is taken as a parabola in each direction, which understates α and the polaron's mass where it flattens further out. Where it doesn't reach the phonons' energy, the parabola is fitted where it comes nearest to that, and is rough. In the coupling, a split-off band counts by its Boltzmann factor at 300 K, or is left out if it's over 0.04 eV away and flat in some direction. A polaron's mass is the conductivity mass times the factor that Feynman's whole solution gives for the ellipsoid that best fits its band."]}, "run_times": {"this_property": ["r²SCAN DFPT Γ-point phonons, permittivity and Born charges with their ground state (8 atoms, 192 k-points, further k-points of its own for the field's response): 48 s on 16 vCPUs (Intel Xeon).", "r²SCAN single point with band energies, 6 runs (8 atoms, 98 k-points): from 6 s (bands at 14 k-points) to 15 s (bands at 6 k-points) on 4 vCPUs, summing to 56 s.", "r²SCAN single point with band energies, 3 runs (8 atoms, 98 k-points, bands at 14 k-points): 7 to 28 s each on 4 vCPUs (Intel Xeon), summing to 45 s.", "Together these used 20 vCPU-minutes."]}}